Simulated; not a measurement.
{"formula": "ZrGa2Ge", "space_group": "I4/mmm", "property": "relaxed structure and formation energy", "method": {"name": "r²SCAN", "program": "dft", "known_error": "On alloys and other crystals with few anions or none in our tests, it missed measured formation enthalpies by 0.05 eV per atom and volumes by 1.5% on average. Its competing phases and elements may have used any of our builds. Put on one zero, their energies agreed within 0.13 meV per atom in nine of ten, but about one magnetic run in fifty ended in another state."}, "notes": ["A learned potential took the relaxation's first steps, and DFT finished it. No distortion of lower symmetry was looked for, except any that an order of spins or orbitals brings, so the crystal may be unstable against one.", "The hull is built from a list of measured and predicted phases of these elements, in the same method. Most of those were relaxed by a learned potential and then loosely by DFT, which in a few left the potential's cell as it was.", "In our tests the cohesive energies of 22 transition metals missed by 0.4 eV per atom on average, and a compound carries its elements' errors in proportion.", "The states at the Fermi level are averaged over about 0.1 eV.", "The formation energy is relative to ω-Zr (lower in r²SCAN than its usual form), α-Ga and diamond Ge.", "Our list of phases has no other structure of this formula, so none was compared."], "structure": {"cell": {"a": 3.867, "c": 9.278}, "sites": [["Zr", "2a", 0, 0, 0], ["Ga", "4d", 0, 0.5, 0.25], ["Ge", "2b", 0, 0, 0.5]], "relaxed_in": "r²SCAN", "before_relaxation": {"source": "a calculated one from the Alexandria database", "space_group": "I4/mmm", "cell": {"a": 3.902, "c": 9.311}, "sites": [["Zr", "2a", 0, 0, 0], ["Ga", "4d", 0, 0.5, 0.25], ["Ge", "2b", 0, 0, 0.5]]}}, "values": {"formation_energy_eV_per_atom": -0.411, "energy_above_hull_meV_per_atom": 94, "cohesive_energy_eV_per_atom": 4.22, "band_gap_eV": 0.0, "states_at_fermi_level_per_eV_per_atom": 0.53, "unenhanced_sommerfeld_coefficient_mJ_per_K2_per_mol_of_atoms": 1.25, "density_g_per_cm3": 7.26, "volume_Å3_per_atom": 17.34, "magnetic_order": "none", "dimensions_of_bonding": 3, "is_polar": false, "nearest_neighbours_Å": {"Ga–Ga": 2.73, "Zr–Ge": 2.73}, "neighbours": {"Zr": "4 Ge at 2.73 Å and 8 Ga at 3.02 Å [cuboctahedron]", "Ga": "4 Ga at 2.73 Å, 4 Zr at 3.02 Å and 4 Ge at 3.02 Å [cuboctahedron]", "Ge": "4 Zr at 2.73 Å and 8 Ga at 3.02 Å [cuboctahedron]"}, "shortest_distances_of_other_pairs_Å": {"Zr–Zr": 3.87, "Ge–Ge": 3.87}, "lowest_mixture_of_other_formulas": [{"formula": "ZrGa3", "space_group": "I4/mmm", "share_of_atoms": 0.636, "formation_energy_eV_per_atom": -0.521, "structure_is_from": "the Materials Project"}, {"formula": "Zr4GaGe7", "space_group": "I-4m2", "share_of_atoms": 0.273, "formation_energy_eV_per_atom": -0.637, "structure_is_by_analogy": true}, {"formula": "Ge", "share_of_atoms": 0.091}], "energy_above_that_mixture_meV_per_atom": 94}, "notes_on_the_results": {"notes": ["No lower state came from starting with parallel or opposed spins."]}, "run_times": {"relaxation_and_ground_state": ["The learned potential PET-MAD, first guess at the structure, which DFT may not use (4 atoms): 19 s on 4 vCPUs (AMD EPYC).", "r²SCAN single point, 7 runs: from 5 s (4 atoms, 512 k-points, light settings) to 15 s (8 atoms, 256 k-points, spin-polarised, light settings) on 4 vCPUs (Intel Xeon), summing to 64 s.", "r²SCAN relaxation (4 atoms, 576 k-points, 5 steps): 9 s on 4 vCPUs (Intel Xeon).", "r²SCAN relaxation (4 atoms, 3,087 k-points, 5 steps): 11 s on 16 vCPUs (Intel Xeon).", "r²SCAN single point with band energies (4 atoms, 600 k-points, bands at 284 k-points): 16 s on 4 vCPUs (Intel Xeon).", "Together these used 10 vCPU-minutes."]}}